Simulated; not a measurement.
{"formula": "Sr2Ag2In", "space_group": "P4/mbm", "property": "optical response and colour of a metal", "method": {"name": "r²SCAN", "program": "dft", "known_error": "In our tests on 21 metals, its reflectance near 633 nm missed the measured one by 4 percentage points in the median, but by 19 to 28 in copper, TiN and AuAl₂, and in an earlier test by 38 in VN."}, "notes": ["The spectrum is that of independent particles, without local fields or spin–orbit coupling. The free electrons' damping isn't calculated, but taken as 0.1 eV. The transitions between bands are smeared by 0.1 eV, and their lifetimes, which would smooth peaks and dips, are left out.", "A reflectance is a flat surface's at normal incidence, and the colour is that of its mirror reflection in daylight. They and ε are means over polarisations. The film is free-standing and has that mean ε, and the sunlight is AM1.5G. The sphere is far smaller than the wavelength, and a value for a range is a mean over photon energy. The dip is the lowest clear local minimum from 390 to 750 nm, and its place is only rough.", "r²SCAN puts the filled d bands of Ag too high, so any transitions from them begin too low, in a true metal by some tenths of an eV.", "The lowest plasmon is taken as the first energy at which ε₁ rises through zero with an ε₂ under 2, or under 5 if that zero is sharp. The strongest peak of energy loss can lie far higher. Over 8 eV ε₁ often grazes zero, so the plasmon can be many eV wide, and another zero could have counted. Its energy hasn't been tested against measurement."], "caution": "The crystal's structure or ground state is in some doubt; see the notes after the results.", "structure": {"cell": {"a": 8.163, "c": 4.327}, "sites": [["Sr", "4g", 0.1819, 0.6819, 0], ["Ag", "4h", 0.3798, 0.8798, 0.5], ["In", "2b", 0, 0, 0.5]], "relaxed_in": "r²SCAN", "starting_structure": "a calculated one from the Alexandria database"}, "values": {"unscreened_plasma_energy_of_free_electrons_eV": 4.24, "least_unscreened_plasma_energy_over_polarisations_eV": 4.15, "polarisation_of_plasmon_and_onset": "none, as they are those of the mean ε", "lowest_plasmon_eV": 9.37, "interband_onset_eV": null, "reflectance_percent": {"450 nm": 50, "550 nm": 62, "633 nm": 60, "650 nm": 59}, "permittivity_at_633_nm": {"ε1": -7.9, "ε2": 13}, "dip_in_reflectance": {"wavelength_nm": 420, "reflectance_percent": 44}, "interband_ε2": {"0.5 eV": 63, "0.75 eV": 30, "1 eV": 22, "1.25 eV": 19, "1.5 eV": 13, "2 eV": 12, "3 eV": 6.0, "5 eV": 2.6}, "plasmonic_quality_−ε1/ε2_at_633_nm": 0.6, "colour_CIELAB": {"L*": 83, "a*": -6, "b*": 11, "C*": 12}, "sunlight_absorbed_by_an_opaque_piece_percent": 34, "daylight_through_a_10_nm_film_percent": 40, "width_of_hyperbolic_range_eV": 0.0, "absorption_of_a_small_sphere_in_water_um2_per_um3": {"400 to 700 nm": 33, "700 to 1350 nm": 7.2}, "mean_interband_ε2_from_800_to_2500_nm": 26}, "ground_state": {"method": "r²SCAN", "program": "dft", "energy_above_hull_meV_per_atom": 53, "magnetic_order": "none"}, "notes_on_the_results": {"notes": ["The free electrons' plasma energy is 4.24 eV (4.2 across c and 4.4 along c). With the transitions between bands, the lowest plasmon lies at 9.37 eV, where the mean ε₁ rises through zero and ε₂, with the free electrons' part, is 0.96.", "Up to 8 eV, the mean ε₂ of the transitions between bands has a local peak of 3.3 at 5.4 eV. It is already over 1 at 0.3 eV, the lowest energy that is looked at, so no onset is given. A clear window, in which it stays under 1 just above the plasmon, is looked for only where the plasmon lies under 5 eV.", "At 633 nm, by axis, ε is −10 + 16i across c and −3.3 + 6.8i along c. Depending on the polarisation, it reflects 65% across c and 49% along c, a contrast of 16 points.", "Between 0.5 and 5 eV, a small sphere of it in water absorbs with its most prominent peak at 4.32 eV, where its cross-section for each volume is 122 μm² per μm³ and ε is −2.2 + 3.0i for the polarisation that absorbs most. The sphere's plasmon needs ε₁ near −3.5 and a small ε₂.", "From 4.90 eV to 5.40 eV, ε₁ is negative for one polarisation and positive for another, and that is the widest of several such stretches. But to count as hyperbolic it has to be larger in size than ε₂ in both, and no such range is 0.05 eV wide. Within that stretch it comes nearest at 5.19 eV, where ε is −0.56 + 2.6i across c and 0.72 + 3.4i along c.", "The remaining notes are on the crystal's structure and ground state.", "Another structure of this formula, one built by analogy with a form of Li₂Sr₂In, in space group C2/c, lies 52 meV per atom below the crystal."]}, "run_times": {"this_property": ["r²SCAN single point with independent-particle optics (10 atoms, 216 k-points, 173 bands, k·p interpolation between the k-points): 3.0 min on 4 vCPUs (Intel Xeon)."]}}